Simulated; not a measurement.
{"formula": "Sr2ScSbO6", "space_group": "P2_1/c", "property": "point defect", "of": {"defect": "Si on Sb's site"}, "method": {"name": "r²SCAN supercell at one k-point, searched from several starting structures in PBEsol, relaxed in VASP, given its energies by single points in our DFT code, corrected for its size, and set against HSE06's band edges", "program": "VASP 6.6.1 for the supercells' structures, with our DFT code for their energies, our DFT code for the band edges and the permittivity, and pydefect 0.10.1 for the correction", "known_error": "Twenty-four acceptors' levels were 0.26 eV from measured ones on average, and mostly too deep, and localised holes were up to 0.8 eV too deep; formation energies were 0.5 eV off for Schottky and Frenkel pairs, nearly all in halides, and a like calculation of neutral oxygen vacancies was 0.8 eV off. All those tests but the oxygen vacancies' had VASP's energies for the supercells, and not our DFT code's. The cells weren't relaxed again in our DFT code, which would usually change the energies only slightly. A capture's relaxation and emission peak are more sensitive to that."}, "notes": ["Charges from +3 to −1 were calculated, in a supercell of 80 atoms whose images lie 11.4 Å apart. There, at one mean-value k-point, away from Γ, VASP relaxed 18 defect structures with PBEsol, and then, with r²SCAN, the best at each charge that the defect held. A relaxation stops, often at its first step in the second functional, once it is predicted to gain under 4 meV more in the first or 8 meV in the second, and that gain is counted. One that runs out of steps may have up to 50 meV left. The size correction (after Kumagai and Oba) uses a static permittivity of 18 to 21 by axis.", "Each charge's spin was chosen at a k-point that splits degenerate levels, and in PBEsol unless another came close there, so a higher one may be the true one. Only the nearest neighbours are listed, so longer bonds may be left out. HSE06 often makes so wide a gap too narrow, by a few tenths of an eV or, in the widest, by over 2 eV, so levels may lie further from one edge or both than is given, and one just inside the true gap may be missed. The edges' error also passes into the formation energies of charged states, and of those with a shallow or localised carrier.", "The remaining notes are on the crystal's structure and ground state.", "The gap in r²SCAN is typically 20 to 30% too narrow, by our tests."], "caution": "Some of these results are doubtful; see the notes after them.", "values": {"host_band_gap_eV": 5.71, "stable_charges": [0, -1], "further_charges_may_be_stable": true, "transition_levels": [{"charges": "0/-1", "above_valence_band_eV": 1.42, "below_conduction_band_eV": 4.28, "kind": "hole localised at the defect"}], "formation_energy_with_fermi_level_at_valence_band_top_eV": {"0": 2.48, "-1": 3.9}, "formation_energy_with_fermi_level_in_mid_gap_eV": 1.05, "growth_for_these_energies": {"favours_the_defect": "most", "chemical_potentials_from_elements_at_0_K_eV": {"Si": -8.39, "Sb": -4.77}, "in_equilibrium_with": ["O₂ gas at 1000 K and 1 bar", "solid Sc₂O₃ from the Materials Project", "solid Sr₂SiO₄ from the Materials Project"]}, "unpaired_electrons": {"0": 1, "-1": 0}, "capture_of_a_carrier": {"charge_before": 0, "captures": "electron", "zero_phonon_line_eV": 4.28, "relaxation_energy_eV": 1.32, "mean_phonon_energy_meV": 64, "huang_rhys_factor": 20.8, "classical_barrier_to_nonradiative_capture_eV": 1.66, "emission_peak_if_radiative_eV": 2.96, "emission_width_at_300_K_eV": 0.74}}, "structure": {"cell": {"a": 5.7, "b": 5.689, "c": 9.848, "beta": 125.3}, "sites": [["Sr", "4e", 0.254, 0.0167, 0.7503], ["Sc", "2a", 0, 0, 0], ["Sb", "2d", 0.5, 0, 0.5], ["O", "4e", 0.2001, 0.0074, 0.2568], ["O", "4e", 0.2641, 0.7212, 0.0296], ["O", "4e", 0.3098, 0.2333, 0.0297]], "relaxed_in": "r²SCAN", "starting_structure": "a calculated one from the Materials Project"}, "ground_state": {"method": "r²SCAN", "program": "our DFT code", "energy_above_hull_meV_per_atom": 0, "magnetic_order": "none"}, "notes_on_the_results": {"notes": ["Aligned by the mean electrostatic potential, HSE06's valence-band top lies 0.79 eV below r²SCAN's, and its conduction-band bottom 0.44 eV above r²SCAN's, whose gap is 4.47 eV with the supercell's settings. These values leave out spin–orbit coupling, which hardly changes the ground state's gap. Unless it is said below, a deep level stays put while those edges move, so its depth changes by that edge's shift.", "The formation energies and levels are from single points in our DFT code with r²SCAN, at the same k-point, on the structures that VASP relaxed: the perfect cell's and the defect's at charges of +3, +2, +1, 0 and −1, and also as the trapped hole distorts it. The elements' energies are our DFT code's too, as the chemical potentials are. The structures, the spins, the orbitals that decide which states count and the relaxation that follows a capture are VASP's. So are r²SCAN's own gap and band edges above, and the energy by which the perfect crystal traps a carrier, which therefore compares only roughly with the energies here.", "At the level (0/−1) the hole is localised on a pair of O that were 2.61 Å apart. Its energy is taken from the orbital that it empties, in the distorted cell with that orbital filled, since r²SCAN would spread it out, and moves with the valence-band top from r²SCAN to HSE06.", "At a charge of −1, it has 6 O at 1.85 Å, where Sb had 6 O at 1.98 Å. At a charge of +1, with two unpaired electrons and 81% of the atoms' spin on six O, it has 6 O at 1.80 Å, where Sb had 6 O at 1.98 Å. At a charge of +2, with three unpaired electrons and 77% of the atoms' spin on six O, it has 6 O at 1.79 Å, where Sb had 6 O at 1.98 Å. At a charge of 0 the defect has the localised hole. It is shared by two O, which close from 2.61 to 2.31 Å and hold 43% and 40% of its orbital.", "At a charge of 0 the defect can capture an electron from the conduction-band bottom, which frees 4.28 eV. The atoms then move, by 2.5 amu^½ Å in mass-weighted distance, and give 1.32 eV to phonons, so the emission peaks at 2.96 eV. Of that relaxation, 0.40 eV is the correction for the cell's size, mostly for the ions' polarisation beyond it. The motion and its forces are only those within the cell. By the forces that set off that motion, the phonons' mean energy is 64 meV, and so the Huang–Rhys factor is 21. That makes the band 0.68 eV wide at half its height in the cold, and 0.74 eV at 300 K. The two states' parabolas cross 1.7 eV up, which is the classical barrier to capture without light. Any error in HSE06's gap passes into these energies. Stiff modes rule the phonons' mean energy, so the Huang–Rhys factor is a lower bound. The electron is taken from its band's edge, though by this method it first traps itself in this crystal, by 0.66 eV, which would lower the zero-phonon line by as much. In our tests in GaN, this method's emission peaks were 0.15 to 0.9 eV too low.", "At a charge of +1, but for the move of the valence-band top to HSE06's, holes are bound hardly more deeply than in the perfect crystal, if at all, and may lie on the host. So that charge isn't counted. By this method a hole also traps itself in the perfect crystal, by 0.47 eV, so no more than the rest of its depth binds it to the defect. Whether a charge more positive than 0 is stable isn't known, since that turns on an energy that this method can't give.", "These numbers aren't settled, and are only for information. With the Fermi level at the valence-band top, the formation energy came out at 1.88 eV at a charge of +3, 0.70 eV at +2 and 1.52 eV at +1. Counted from the valence-band top, the runs put the level (+2/+1) at 0.82 eV and the level (+1/0) at 0.96 eV.", "O₂ is taken as no richer than at 1000 K and 1 bar, and all else is at 0 K. With the Fermi level less than 1.80 eV below the conduction-band bottom its energy is below zero, so it would form until it had pushed the Fermi level back."]}, "run_times": {"this_property": ["Our DFT code, r²SCAN single point, 8 runs: from 11 s (20 atoms, 36 k-points) to 2.9 min (80 atoms, 1 k-point, spin-polarised, charged cell) on 4 vCPUs (Intel Xeon), summing to 14 min.", "Our DFT code, HSE06 single point with band energies (20 atoms, 24 k-points, bands at 3 k-points): 95 s on 16 vCPUs (Intel Xeon).", "Our DFT code, r²SCAN single point with band energies (20 atoms, 80 k-points, bands at 4 k-points): 30 s on 4 vCPUs (Intel Xeon).", "Our DFT code, r²SCAN DFPT Γ-point phonons, permittivity and Born charges with their ground state (20 atoms, 36 k-points, further k-points of its own for the field's response): 43 s on 16 vCPUs (AMD EPYC).", "pydefect, finite-size charge corrections, 28 runs: 2 to 3 s each on 4 vCPUs, summing to 67 s.", "Our DFT code, r²SCAN single point with band energies (20 atoms, 80 k-points, bands at 14 k-points): 41 s on 4 vCPUs (Intel Xeon).", "Its runs, timed or not, include those on the perfect crystal, and any on an element, but not those behind its hull of competing phases."]}}